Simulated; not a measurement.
{"formula": "SrCuAgSb2", "space_group": "I-4m2", "property": "plasma frequency and Fermi velocity", "method": {"name": "r²SCAN+rVV10", "program": "The DFT code and BoltzTraP2 26.3.1", "known_error": "In our tests on 28 metals, its plasma frequencies missed the measured ones by 13% in the median and were mostly too high, most of all in the magnets Fe and FeSn, at 1.7 and 2.6 times the measured."}, "notes": ["BoltzTraP2 interpolated the bands from 153 irreducible k-points. The sums over the Fermi surface are at 300 K, without spin–orbit coupling. The plasma frequency is Drude's, unscreened. All electrons are taken to have one mean free path λ, which isn't calculated. Correlations that make electrons heavier are left out."], "values": {"plasma_frequency_eV": 3.34, "rms_fermi_velocity_1e5_m_per_s": 5.09, "resistivity_times_mean_free_path_1e-16_ohm_m2": 25.2, "lowest_plasma_frequency_eV": 3.31, "highest_plasma_frequency_eV": 3.35, "resistivity_times_mean_free_path_along_best_axis_1e-16_ohm_m2": 23.2, "resistivity_times_mean_free_path_along_worst_axis_1e-16_ohm_m2": 26.3}, "structure": {"cell": {"a": 4.559, "c": 11.8}, "sites": [["Sr", "2a", 0, 0, 0], ["Cu", "2c", 0, 0.5, 0.25], ["Ag", "2d", 0, 0.5, 0.75], ["Sb", "4e", 0, 0, 0.3751]], "relaxed_in": "r²SCAN+rVV10", "starting_structure": "a calculated one from the Alexandria database"}, "ground_state": {"method": "r²SCAN+rVV10", "program": "dft", "energy_above_hull_meV_per_atom": 103, "magnetic_order": "none"}, "notes_on_the_results": {"notes": ["The plasma frequency is 3.35 eV in the ab plane and 3.31 along c, with a root mean square of 3.34. On their own k-mesh, these sums have 0.40 states per eV and atom at the Fermi level.", "The resistivity times λ is 26.3 × 10⁻¹⁶ Ω m² in the ab plane and 23.2 along c, with a harmonic mean of 25.2."]}, "run_times": {"this_property": ["r²SCAN+rVV10 single point with band energies, 2 runs (5 atoms, 400 k-points): 16 s (bands at 65 k-points) and 33 s (bands at 153 k-points) on 4 vCPUs (Intel Xeon).", "r²SCAN+rVV10 single point with band energies (5 atoms, 400 k-points, bands at 320 k-points): 13 s on 16 vCPUs (AMD EPYC).", "BoltzTraP2, band interpolation and Boltzmann transport, 2 runs (5 atoms, 3 bands): 5 s (65 irreducible k-points) and 6 s (153 irreducible k-points) on 4 vCPUs (Intel Xeon).", "Together these used 7.5 vCPU-minutes."]}}